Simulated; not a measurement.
{"formula": "Co3(AsO4)2", "space_group": "P2_1/c", "property": "infrared spectrum", "method": {"name": "r²SCAN+U (U = 2.3 eV on Co), from the harmonic vibrations at Γ and the Born charges, with those charges from Berry phases, and with the electronic permittivity in HSE06", "program": "dft", "known_error": "In our tests of r²SCAN on 200 measured infrared and Raman lines of 41 crystals, half of the frequencies were within 1.6% and nine in ten within 7%, soft ones worst, but no intensity was compared with a measurement; none of those tests was on a magnet."}, "notes": ["In our tests HSE06's electronic permittivity was 5% below the measured one in MnO, and 7 to 25% below PBEsol+U's in four oxides.", "By symmetry, the optical modes are 39Ag + 39Bg, seen in Raman spectra alone; and 38Au + 37Bu, seen in infrared spectra alone.", "Only a few kinds of bond are examined in naming a mode's motion, so it may also stretch others.", "The lines are at their harmonic, transverse frequencies. Stability away from Γ wasn't calculated. Intensities are areas, averaged over directions and for a mole of the formula as it's written. A relative one has the largest as 100, and is null where symmetry forbids the line. Brackets give the direction of the field that is absorbed. Only the main shares of the kinetic energy are given.", "The remaining notes are on the crystal's structure and ground state.", "In our tests on oxides, the gap in r²SCAN with a U missed measured ones by 0.5 eV on average, and was about as often too wide as too narrow.", "r²SCAN+U can choose the wrong magnetic order, or give one to a crystal that really has none."], "values": {"infrared_active_lines": 75, "strongest_line_cm-1": 717, "its_intensity_km_per_mol": 1011, "total_intensity_km_per_mol": 7263, "highest_polar_longitudinal_frequency_cm-1": 919, "lines": [{"frequency_cm-1": 72, "symmetry": "Au (∥ b)", "relative_intensity": 0, "raman_active": false, "kinetic_energy": "Co 69%, As 17%"}, {"frequency_cm-1": 73, "symmetry": "Bu (⊥ b)", "relative_intensity": 1, "raman_active": false, "kinetic_energy": "Co 74%"}, {"frequency_cm-1": 75, "symmetry": "Bg", "relative_intensity": null, "raman_active": true, "kinetic_energy": "Co 57%, As 23%, O 20%"}, {"frequency_cm-1": 77, "symmetry": "Ag", "relative_intensity": null, "raman_active": true, "kinetic_energy": "Co 42%, As 34%, O 25%", "motion": "shifts AsO₄ groups"}, {"frequency_cm-1": 82, "symmetry": "Au (∥ b)", "relative_intensity": 0, "raman_active": false, "kinetic_energy": "Co 49%, As 30%, O 21%"}, {"frequency_cm-1": 87, "symmetry": "Bg", "relative_intensity": null, "raman_active": true, "kinetic_energy": "Co 71%, O 17%"}, {"frequency_cm-1": 96, "symmetry": "Ag", "relative_intensity": null, "raman_active": true, "kinetic_energy": "Co 74%, O 16%"}, {"frequency_cm-1": 97, "symmetry": "Bu (⊥ b)", "relative_intensity": 2, "raman_active": false, "kinetic_energy": "Co 74%"}, {"frequency_cm-1": 103, "symmetry": "Au (∥ b)", "relative_intensity": 0, "raman_active": false, "kinetic_energy": "Co 68%, As 16%, O 16%"}, {"frequency_cm-1": 104, "symmetry": "Bg", "relative_intensity": null, "raman_active": true, "kinetic_energy": "Co 52%, O 32%, As 16%"}, {"frequency_cm-1": 104, "symmetry": "Ag", "relative_intensity": null, "raman_active": true, "kinetic_energy": "Co 43%, O 30%, As 28%"}, {"frequency_cm-1": 105, "symmetry": "Bu (⊥ b)", "relative_intensity": 4, "raman_active": false, "kinetic_energy": "Co 56%, O 28%, As 16%"}, {"frequency_cm-1": 107, "symmetry": "Ag", "relative_intensity": null, "raman_active": true, "kinetic_energy": "Co 77%"}, {"frequency_cm-1": 108, "symmetry": "Au (∥ b)", "relative_intensity": 0, "raman_active": false, "kinetic_energy": "Co 66%, O 21%"}, {"frequency_cm-1": 111, "symmetry": "Bu (⊥ b)", "relative_intensity": 2, "raman_active": false, "kinetic_energy": "Co 55%, O 31%"}, {"frequency_cm-1": 116, "symmetry": "Bg", "relative_intensity": null, "raman_active": true, "kinetic_energy": "Co 65%, As 18%, O 17%"}, {"frequency_cm-1": 124, "symmetry": "Ag", "relative_intensity": null, "raman_active": true, "kinetic_energy": "Co 50%, As 26%, O 23%"}, {"frequency_cm-1": 124, "symmetry": "Au (∥ b)", "relative_intensity": 0, "raman_active": false, "kinetic_energy": "Co 46%, As 29%, O 26%"}, {"frequency_cm-1": 126, "symmetry": "Bg", "relative_intensity": null, "raman_active": true, "kinetic_energy": "Co 49%, O 35%, As 17%"}, {"frequency_cm-1": 127, "symmetry": "Ag", "relative_intensity": null, "raman_active": true, "kinetic_energy": "Co 42%, O 30%, As 27%"}, {"frequency_cm-1": 128, "symmetry": "Au (∥ b)", "relative_intensity": 0, "raman_active": false, "kinetic_energy": "As 35%, O 33%, Co 32%", "motion": "shifts AsO₄ groups"}, {"frequency_cm-1": 133, "symmetry": "Bu (⊥ b)", "relative_intensity": 0, "raman_active": false, "kinetic_energy": "O 39%, As 37%, Co 25%", "motion": "shifts AsO₄ groups"}, {"frequency_cm-1": 134, "symmetry": "Bg", "relative_intensity": null, "raman_active": true, "kinetic_energy": "O 48%, Co 37%"}, {"frequency_cm-1": 143, "symmetry": "Bg", "relative_intensity": null, "raman_active": true, "kinetic_energy": "Co 48%, O 27%, As 25%"}, {"frequency_cm-1": 143, "symmetry": "Ag", "relative_intensity": null, "raman_active": true, "kinetic_energy": "O 42%, Co 31%, As 28%"}, {"frequency_cm-1": 147, "symmetry": "Ag", "relative_intensity": null, "raman_active": true, "kinetic_energy": "Co 52%, O 31%, As 17%"}, {"frequency_cm-1": 156, "symmetry": "Au (∥ b)", "relative_intensity": 0, "raman_active": false, "kinetic_energy": "O 60%, As 34%"}, {"frequency_cm-1": 158, "symmetry": "Bu (⊥ b)", "relative_intensity": 1, "raman_active": false, "kinetic_energy": "O 50%, As 35%, Co 15%"}, {"frequency_cm-1": 159, "symmetry": "Bg", "relative_intensity": null, "raman_active": true, "kinetic_energy": "As 38%, O 35%, Co 27%"}, {"frequency_cm-1": 167, "symmetry": "Bu (⊥ b)", "relative_intensity": 16, "raman_active": false, "kinetic_energy": "Co 60%, O 32%"}, {"frequency_cm-1": 169, "symmetry": "Au (∥ b)", "relative_intensity": 2, "raman_active": false, "kinetic_energy": "Co 63%, O 27%"}, {"frequency_cm-1": 170, "symmetry": "Ag", "relative_intensity": null, "raman_active": true, "kinetic_energy": "Co 43%, O 31%, As 26%"}, {"frequency_cm-1": 170, "symmetry": "Ag", "relative_intensity": null, "raman_active": true, "kinetic_energy": "O 47%, Co 34%, As 19%"}, {"frequency_cm-1": 173, "symmetry": "Bg", "relative_intensity": null, "raman_active": true, "kinetic_energy": "As 45%, O 32%, Co 23%", "motion": "shifts AsO₄ groups"}, {"frequency_cm-1": 177, "symmetry": "Au (∥ b)", "relative_intensity": 2, "raman_active": false, "kinetic_energy": "Co 62%, O 26%"}, {"frequency_cm-1": 178, "symmetry": "Ag", "relative_intensity": null, "raman_active": true, "kinetic_energy": "O 59%, Co 35%"}, {"frequency_cm-1": 178, "symmetry": "Bg", "relative_intensity": null, "raman_active": true, "kinetic_energy": "O 43%, As 33%, Co 24%"}, {"frequency_cm-1": 178, "symmetry": "Bu (⊥ b)", "relative_intensity": 0, "raman_active": false, "kinetic_energy": "O 46%, As 37%, Co 17%"}, {"frequency_cm-1": 188, "symmetry": "Bu (⊥ b)", "relative_intensity": 1, "raman_active": false, "kinetic_energy": "Co 36%, O 36%, As 28%"}, {"frequency_cm-1": 189, "symmetry": "Ag", "relative_intensity": null, "raman_active": true, "kinetic_energy": "O 46%, As 35%, Co 20%"}, {"frequency_cm-1": 190, "symmetry": "Au (∥ b)", "relative_intensity": 3, "raman_active": false, "kinetic_energy": "O 42%, Co 35%, As 23%"}, {"frequency_cm-1": 194, "symmetry": "Bg", "relative_intensity": null, "raman_active": true, "kinetic_energy": "O 50%, Co 41%"}, {"frequency_cm-1": 194, "symmetry": "Au (∥ b)", "relative_intensity": 0, "raman_active": false, "kinetic_energy": "O 51%, As 32%, Co 17%", "motion": "shifts AsO₄ groups"}, {"frequency_cm-1": 203, "symmetry": "Bu (⊥ b)", "relative_intensity": 9, "raman_active": false, "kinetic_energy": "Co 57%, O 34%"}, {"frequency_cm-1": 204, "symmetry": "Ag", "relative_intensity": null, "raman_active": true, "kinetic_energy": "O 72%, Co 18%"}, {"frequency_cm-1": 205, "symmetry": "Bg", "relative_intensity": null, "raman_active": true, "kinetic_energy": "O 51%, Co 40%"}, {"frequency_cm-1": 210, "symmetry": "Au (∥ b)", "relative_intensity": 3, "raman_active": false, "kinetic_energy": "O 59%, Co 28%"}, {"frequency_cm-1": 213, "symmetry": "Bg", "relative_intensity": null, "raman_active": true, "kinetic_energy": "O 56%, As 24%, Co 19%"}, {"frequency_cm-1": 217, "symmetry": "Bu (⊥ b)", "relative_intensity": 2, "raman_active": false, "kinetic_energy": "O 66%, Co 32%", "motion": "turns AsO₄ groups"}, {"frequency_cm-1": 220, "symmetry": "Ag", "relative_intensity": null, "raman_active": true, "kinetic_energy": "O 47%, Co 35%, As 18%"}, {"frequency_cm-1": 222, "symmetry": "Bg", "relative_intensity": null, "raman_active": true, "kinetic_energy": "O 55%, Co 38%"}, {"frequency_cm-1": 224, "symmetry": "Au (∥ b)", "relative_intensity": 0, "raman_active": false, "kinetic_energy": "O 68%, Co 27%"}, {"frequency_cm-1": 229, "symmetry": "Bu (⊥ b)", "relative_intensity": 23, "raman_active": false, "kinetic_energy": "O 50%, Co 42%"}, {"frequency_cm-1": 231, "symmetry": "Au (∥ b)", "relative_intensity": 7, "raman_active": false, "kinetic_energy": "O 49%, Co 44%"}, {"frequency_cm-1": 232, "symmetry": "Ag", "relative_intensity": null, "raman_active": true, "kinetic_energy": "O 50%, Co 43%"}, {"frequency_cm-1": 233, "symmetry": "Bg", "relative_intensity": null, "raman_active": true, "kinetic_energy": "O 44%, Co 37%, As 19%"}, {"frequency_cm-1": 240, "symmetry": "Bu (⊥ b)", "relative_intensity": 10, "raman_active": false, "kinetic_energy": "O 58%, Co 29%"}, {"frequency_cm-1": 241, "symmetry": "Ag", "relative_intensity": null, "raman_active": true, "kinetic_energy": "Co 51%, O 34%, As 16%"}, {"frequency_cm-1": 247, "symmetry": "Bg", "relative_intensity": null, "raman_active": true, "kinetic_energy": "Co 48%, O 28%, As 24%"}, {"frequency_cm-1": 248, "symmetry": "Au (∥ b)", "relative_intensity": 0, "raman_active": false, "kinetic_energy": "O 75%, Co 20%", "motion": "turns AsO₄ groups"}, {"frequency_cm-1": 249, "symmetry": "Bu (⊥ b)", "relative_intensity": 5, "raman_active": false, "kinetic_energy": "O 43%, Co 41%, As 17%"}, {"frequency_cm-1": 253, "symmetry": "Ag", "relative_intensity": null, "raman_active": true, "kinetic_energy": "O 44%, Co 35%, As 21%"}, {"frequency_cm-1": 254, "symmetry": "Bu (⊥ b)", "relative_intensity": 3, "raman_active": false, "kinetic_energy": "O 53%, Co 39%"}, {"frequency_cm-1": 255, "symmetry": "Bg", "relative_intensity": null, "raman_active": true, "kinetic_energy": "O 63%, Co 26%"}, {"frequency_cm-1": 255, "symmetry": "Au (∥ b)", "relative_intensity": 3, "raman_active": false, "kinetic_energy": "Co 45%, O 38%, As 17%"}, {"frequency_cm-1": 271, "symmetry": "Bg", "relative_intensity": null, "raman_active": true, "kinetic_energy": "Co 49%, O 38%"}, {"frequency_cm-1": 272, "symmetry": "Au (∥ b)", "relative_intensity": 3, "raman_active": false, "kinetic_energy": "O 59%, Co 31%", "motion": "stretches Co–O"}, {"frequency_cm-1": 274, "symmetry": "Ag", "relative_intensity": null, "raman_active": true, "kinetic_energy": "O 55%, Co 34%", "motion": "stretches Co–O"}, {"frequency_cm-1": 278, "symmetry": "Bu (⊥ b)", "relative_intensity": 12, "raman_active": false, "kinetic_energy": "O 66%, Co 30%"}, {"frequency_cm-1": 295, "symmetry": "Bu (⊥ b)", "relative_intensity": 6, "raman_active": false, "kinetic_energy": "O 67%, As 18%", "motion": "bends AsO₄ groups"}, {"frequency_cm-1": 301, "symmetry": "Ag", "relative_intensity": null, "raman_active": true, "kinetic_energy": "O 74%, Co 18%", "motion": "stretches Co–O"}, {"frequency_cm-1": 301, "symmetry": "Au (∥ b)", "relative_intensity": 0, "raman_active": false, "kinetic_energy": "Co 39%, As 31%, O 30%"}, {"frequency_cm-1": 301, "symmetry": "Bu (⊥ b)", "relative_intensity": 3, "raman_active": false, "kinetic_energy": "Co 39%, As 35%, O 26%"}, {"frequency_cm-1": 302, "symmetry": "Bg", "relative_intensity": null, "raman_active": true, "kinetic_energy": "Co 41%, O 39%, As 19%"}, {"frequency_cm-1": 312, "symmetry": "Ag", "relative_intensity": null, "raman_active": true, "kinetic_energy": "O 60%, Co 23%, As 18%", "motion": "bends AsO₄ groups"}, {"frequency_cm-1": 320, "symmetry": "Bg", "relative_intensity": null, "raman_active": true, "kinetic_energy": "O 85%", "motion": "bends AsO₄ groups"}, {"frequency_cm-1": 321, "symmetry": "Au (∥ b)", "relative_intensity": 3, "raman_active": false, "kinetic_energy": "O 73%", "motion": "bends AsO₄ groups"}, {"frequency_cm-1": 323, "symmetry": "Bg", "relative_intensity": null, "raman_active": true, "kinetic_energy": "O 70%, Co 21%", "motion": "stretches Co–O"}, {"frequency_cm-1": 326, "symmetry": "Ag", "relative_intensity": null, "raman_active": true, "kinetic_energy": "O 69%, As 17%", "motion": "bends AsO₄ groups"}, {"frequency_cm-1": 333, "symmetry": "Ag", "relative_intensity": null, "raman_active": true, "kinetic_energy": "O 59%, Co 23%, As 17%"}, {"frequency_cm-1": 335, "symmetry": "Bg", "relative_intensity": null, "raman_active": true, "kinetic_energy": "O 57%, As 25%, Co 18%"}, {"frequency_cm-1": 338, "symmetry": "Bu (⊥ b)", "relative_intensity": 13, "raman_active": false, "kinetic_energy": "O 73%, As 24%", "motion": "bends AsO₄ groups"}, {"frequency_cm-1": 338, "symmetry": "Au (∥ b)", "relative_intensity": 1, "raman_active": false, "kinetic_energy": "O 83%"}, {"frequency_cm-1": 345, "symmetry": "Bu (⊥ b)", "relative_intensity": 4, "raman_active": false, "kinetic_energy": "O 69%, Co 23%", "motion": "stretches Co–O"}, {"frequency_cm-1": 349, "symmetry": "Au (∥ b)", "relative_intensity": 11, "raman_active": false, "kinetic_energy": "O 65%, Co 21%", "motion": "stretches Co–O"}, {"frequency_cm-1": 370, "symmetry": "Bu (⊥ b)", "relative_intensity": 2, "raman_active": false, "kinetic_energy": "O 81%", "motion": "stretches Co–O"}, {"frequency_cm-1": 372, "symmetry": "Ag", "relative_intensity": null, "raman_active": true, "kinetic_energy": "O 81%", "motion": "bends AsO₄ groups"}, {"frequency_cm-1": 374, "symmetry": "Bg", "relative_intensity": null, "raman_active": true, "kinetic_energy": "O 73%, Co 18%", "motion": "stretches Co–O"}, {"frequency_cm-1": 377, "symmetry": "Au (∥ b)", "relative_intensity": 3, "raman_active": false, "kinetic_energy": "O 68%, Co 20%", "motion": "stretches Co–O"}, {"frequency_cm-1": 396, "symmetry": "Au (∥ b)", "relative_intensity": 1, "raman_active": false, "kinetic_energy": "O 75%, As 17%", "motion": "bends AsO₄ groups"}, {"frequency_cm-1": 396, "symmetry": "Ag", "relative_intensity": null, "raman_active": true, "kinetic_energy": "O 85%", "motion": "bends AsO₄ groups"}, {"frequency_cm-1": 398, "symmetry": "Bg", "relative_intensity": null, "raman_active": true, "kinetic_energy": "O 90%", "motion": "bends AsO₄ groups"}, {"frequency_cm-1": 402, "symmetry": "Bu (⊥ b)", "relative_intensity": 27, "raman_active": false, "kinetic_energy": "O 72%, As 20%", "motion": "bends AsO₄ groups"}, {"frequency_cm-1": 410, "symmetry": "Ag", "relative_intensity": null, "raman_active": true, "kinetic_energy": "O 84%", "motion": "bends AsO₄ groups"}, {"frequency_cm-1": 412, "symmetry": "Bu (⊥ b)", "relative_intensity": 26, "raman_active": false, "kinetic_energy": "O 86%", "motion": "bends AsO₄ groups"}, {"frequency_cm-1": 414, "symmetry": "Au (∥ b)", "relative_intensity": 1, "raman_active": false, "kinetic_energy": "O 90%", "motion": "bends AsO₄ groups"}, {"frequency_cm-1": 416, "symmetry": "Bg", "relative_intensity": null, "raman_active": true, "kinetic_energy": "O 80%", "motion": "bends AsO₄ groups"}, {"frequency_cm-1": 421, "symmetry": "Bu (⊥ b)", "relative_intensity": 1, "raman_active": false, "kinetic_energy": "O 85%", "motion": "bends AsO₄ groups"}, {"frequency_cm-1": 423, "symmetry": "Au (∥ b)", "relative_intensity": 0, "raman_active": false, "kinetic_energy": "O 83%", "motion": "bends AsO₄ groups"}, {"frequency_cm-1": 427, "symmetry": "Bg", "relative_intensity": null, "raman_active": true, "kinetic_energy": "O 85%", "motion": "bends AsO₄ groups"}, {"frequency_cm-1": 429, "symmetry": "Ag", "relative_intensity": null, "raman_active": true, "kinetic_energy": "O 81%", "motion": "bends AsO₄ groups"}, {"frequency_cm-1": 440, "symmetry": "Bg", "relative_intensity": null, "raman_active": true, "kinetic_energy": "O 89%", "motion": "bends AsO₄ groups"}, {"frequency_cm-1": 443, "symmetry": "Bu (⊥ b)", "relative_intensity": 3, "raman_active": false, "kinetic_energy": "O 90%", "motion": "bends AsO₄ groups"}, {"frequency_cm-1": 445, "symmetry": "Au (∥ b)", "relative_intensity": 29, "raman_active": false, "kinetic_energy": "O 91%", "motion": "bends AsO₄ groups"}, {"frequency_cm-1": 448, "symmetry": "Ag", "relative_intensity": null, "raman_active": true, "kinetic_energy": "O 82%", "motion": "bends AsO₄ groups"}, {"frequency_cm-1": 456, "symmetry": "Au (∥ b)", "relative_intensity": 14, "raman_active": false, "kinetic_energy": "O 81%", "motion": "bends AsO₄ groups"}, {"frequency_cm-1": 459, "symmetry": "Bg", "relative_intensity": null, "raman_active": true, "kinetic_energy": "O 86%", "motion": "bends AsO₄ groups"}, {"frequency_cm-1": 461, "symmetry": "Ag", "relative_intensity": null, "raman_active": true, "kinetic_energy": "O 91%", "motion": "bends AsO₄ groups"}, {"frequency_cm-1": 463, "symmetry": "Bu (⊥ b)", "relative_intensity": 13, "raman_active": false, "kinetic_energy": "O 89%", "motion": "bends AsO₄ groups"}, {"frequency_cm-1": 476, "symmetry": "Au (∥ b)", "relative_intensity": 10, "raman_active": false, "kinetic_energy": "O 92%", "motion": "bends AsO₄ groups"}, {"frequency_cm-1": 483, "symmetry": "Ag", "relative_intensity": null, "raman_active": true, "kinetic_energy": "O 83%", "motion": "bends AsO₄ groups"}, {"frequency_cm-1": 483, "symmetry": "Bu (⊥ b)", "relative_intensity": 22, "raman_active": false, "kinetic_energy": "O 85%", "motion": "bends AsO₄ groups"}, {"frequency_cm-1": 488, "symmetry": "Bg", "relative_intensity": null, "raman_active": true, "kinetic_energy": "O 91%", "motion": "bends AsO₄ groups"}, {"frequency_cm-1": 495, "symmetry": "Ag", "relative_intensity": null, "raman_active": true, "kinetic_energy": "O 83%, As 15%", "motion": "bends AsO₄ groups"}, {"frequency_cm-1": 501, "symmetry": "Au (∥ b)", "relative_intensity": 0, "raman_active": false, "kinetic_energy": "O 88%", "motion": "bends AsO₄ groups"}, {"frequency_cm-1": 513, "symmetry": "Bg", "relative_intensity": null, "raman_active": true, "kinetic_energy": "O 84%", "motion": "bends AsO₄ groups"}, {"frequency_cm-1": 513, "symmetry": "Bu (⊥ b)", "relative_intensity": 8, "raman_active": false, "kinetic_energy": "O 89%", "motion": "bends AsO₄ groups"}, {"frequency_cm-1": 523, "symmetry": "Ag", "relative_intensity": null, "raman_active": true, "kinetic_energy": "O 84%", "motion": "bends AsO₄ groups"}, {"frequency_cm-1": 527, "symmetry": "Bu (⊥ b)", "relative_intensity": 14, "raman_active": false, "kinetic_energy": "O 85%", "motion": "bends AsO₄ groups"}, {"frequency_cm-1": 533, "symmetry": "Bg", "relative_intensity": null, "raman_active": true, "kinetic_energy": "O 88%", "motion": "bends AsO₄ groups"}, {"frequency_cm-1": 533, "symmetry": "Au (∥ b)", "relative_intensity": 0, "raman_active": false, "kinetic_energy": "O 81%", "motion": "bends AsO₄ groups"}, {"frequency_cm-1": 717, "symmetry": "Bu (⊥ b)", "relative_intensity": 100, "raman_active": false, "kinetic_energy": "O 83%, As 17%", "motion": "stretches As–O antisymmetrically"}, {"frequency_cm-1": 729, "symmetry": "Bg", "relative_intensity": null, "raman_active": true, "kinetic_energy": "O 82%, As 17%", "motion": "stretches As–O antisymmetrically"}, {"frequency_cm-1": 731, "symmetry": "Ag", "relative_intensity": null, "raman_active": true, "kinetic_energy": "O 82%, As 18%", "motion": "stretches As–O antisymmetrically"}, {"frequency_cm-1": 738, "symmetry": "Au (∥ b)", "relative_intensity": 0, "raman_active": false, "kinetic_energy": "O 82%, As 17%", "motion": "stretches As–O antisymmetrically"}, {"frequency_cm-1": 759, "symmetry": "Ag", "relative_intensity": null, "raman_active": true, "kinetic_energy": "O 87%", "motion": "stretches As–O"}, {"frequency_cm-1": 760, "symmetry": "Au (∥ b)", "relative_intensity": 23, "raman_active": false, "kinetic_energy": "O 84%, As 15%", "motion": "stretches As–O antisymmetrically"}, {"frequency_cm-1": 762, "symmetry": "Bu (⊥ b)", "relative_intensity": 77, "raman_active": false, "kinetic_energy": "O 84%, As 16%", "motion": "stretches As–O antisymmetrically"}, {"frequency_cm-1": 765, "symmetry": "Bg", "relative_intensity": null, "raman_active": true, "kinetic_energy": "O 85%", "motion": "stretches As–O"}, {"frequency_cm-1": 770, "symmetry": "Au (∥ b)", "relative_intensity": 21, "raman_active": false, "kinetic_energy": "O 83%, As 16%", "motion": "stretches As–O antisymmetrically"}, {"frequency_cm-1": 772, "symmetry": "Bu (⊥ b)", "relative_intensity": 13, "raman_active": false, "kinetic_energy": "O 83%, As 17%", "motion": "stretches As–O antisymmetrically"}, {"frequency_cm-1": 783, "symmetry": "Ag", "relative_intensity": null, "raman_active": true, "kinetic_energy": "O 88%", "motion": "stretches As–O"}, {"frequency_cm-1": 791, "symmetry": "Au (∥ b)", "relative_intensity": 1, "raman_active": false, "kinetic_energy": "O 89%", "motion": "stretches As–O"}, {"frequency_cm-1": 793, "symmetry": "Ag", "relative_intensity": null, "raman_active": true, "kinetic_energy": "O 84%, As 16%", "motion": "stretches As–O antisymmetrically"}, {"frequency_cm-1": 793, "symmetry": "Bg", "relative_intensity": null, "raman_active": true, "kinetic_energy": "O 85%, As 15%", "motion": "stretches As–O antisymmetrically"}, {"frequency_cm-1": 797, "symmetry": "Bu (⊥ b)", "relative_intensity": 6, "raman_active": false, "kinetic_energy": "O 90%", "motion": "stretches As–O"}, {"frequency_cm-1": 802, "symmetry": "Au (∥ b)", "relative_intensity": 55, "raman_active": false, "kinetic_energy": "O 87%", "motion": "stretches As–O antisymmetrically"}, {"frequency_cm-1": 806, "symmetry": "Bg", "relative_intensity": null, "raman_active": true, "kinetic_energy": "O 89%", "motion": "stretches As–O"}, {"frequency_cm-1": 809, "symmetry": "Ag", "relative_intensity": null, "raman_active": true, "kinetic_energy": "O 82%, As 18%", "motion": "stretches As–O antisymmetrically"}, {"frequency_cm-1": 812, "symmetry": "Au (∥ b)", "relative_intensity": 10, "raman_active": false, "kinetic_energy": "O 83%, As 17%", "motion": "stretches As–O antisymmetrically"}, {"frequency_cm-1": 817, "symmetry": "Bu (⊥ b)", "relative_intensity": 5, "raman_active": false, "kinetic_energy": "O 89%", "motion": "stretches As–O"}, {"frequency_cm-1": 823, "symmetry": "Bg", "relative_intensity": null, "raman_active": true, "kinetic_energy": "O 93%", "motion": "stretches As–O"}, {"frequency_cm-1": 825, "symmetry": "Ag", "relative_intensity": null, "raman_active": true, "kinetic_energy": "O 91%", "motion": "stretches As–O"}, {"frequency_cm-1": 830, "symmetry": "Bu (⊥ b)", "relative_intensity": 28, "raman_active": false, "kinetic_energy": "O 90%", "motion": "stretches As–O"}, {"frequency_cm-1": 839, "symmetry": "Au (∥ b)", "relative_intensity": 2, "raman_active": false, "kinetic_energy": "O 91%", "motion": "stretches As–O"}, {"frequency_cm-1": 840, "symmetry": "Ag", "relative_intensity": null, "raman_active": true, "kinetic_energy": "O 89%", "motion": "stretches As–O"}, {"frequency_cm-1": 842, "symmetry": "Bg", "relative_intensity": null, "raman_active": true, "kinetic_energy": "O 83%, As 17%", "motion": "stretches As–O antisymmetrically"}, {"frequency_cm-1": 849, "symmetry": "Bg", "relative_intensity": null, "raman_active": true, "kinetic_energy": "O 90%", "motion": "stretches As–O"}, {"frequency_cm-1": 855, "symmetry": "Bu (⊥ b)", "relative_intensity": 4, "raman_active": false, "kinetic_energy": "O 82%, As 18%", "motion": "stretches As–O antisymmetrically"}, {"frequency_cm-1": 877, "symmetry": "Bu (⊥ b)", "relative_intensity": 40, "raman_active": false, "kinetic_energy": "O 90%", "motion": "stretches As–O"}, {"frequency_cm-1": 885, "symmetry": "Ag", "relative_intensity": null, "raman_active": true, "kinetic_energy": "O 91%", "motion": "stretches As–O"}, {"frequency_cm-1": 892, "symmetry": "Au (∥ b)", "relative_intensity": 0, "raman_active": false, "kinetic_energy": "O 89%", "motion": "stretches As–O"}, {"frequency_cm-1": 917, "symmetry": "Bg", "relative_intensity": null, "raman_active": true, "kinetic_energy": "O 84%", "motion": "stretches As–O antisymmetrically"}]}, "structure": {"cell": {"a": 6.479, "b": 8.526, "c": 11.186, "beta": 90.78}, "sites": [["Co", "4e", 0.1091, 0.1687, 0.0554], ["Co", "4e", 0.2416, 0.6682, 0.6402], ["Co", "4e", 0.389, 0.0553, 0.6244], ["As", "4e", 0.1027, 0.0452, 0.3559], ["As", "4e", 0.3916, 0.5854, 0.3661], ["O", "4e", 0.0369, 0.2309, 0.3958], ["O", "4e", 0.076, 0.0961, 0.6172], ["O", "4e", 0.1374, 0.0398, 0.2064], ["O", "4e", 0.1989, 0.5699, 0.4698], ["O", "4e", 0.2953, 0.6417, 0.2322], ["O", "4e", 0.3253, 0.5024, 0.9289], ["O", "4e", 0.4279, 0.211, 0.0784], ["O", "4e", 0.4721, 0.095, 0.8264]], "relaxed_in": "r²SCAN+U (U = 2.3 eV on Co)", "starting_structure": "a calculated one from the Materials Project"}, "ground_state": {"method": "r²SCAN+U", "program": "dft", "energy_above_hull_meV_per_atom": 10, "magnetic_order": "antiferromagnetic"}, "notes_on_the_results": {"notes": ["The Born charges, as means over directions and each element's atoms, are 2.37 for Co, 3.68 for As and −1.81 for O. A line's dipole needn't follow from the mean Born charges, since their principal values run from 1.94 to 2.87 for Co and from −2.86 to −1.05 for O.", "The remaining notes are on the crystal's structure and ground state.", "The crystal lies 10 meV per atom above another structure of this formula, one from the Materials Project in space group P2_1/c too but with its atoms arranged differently."]}, "run_times": {"this_property": ["r²SCAN+U finite-difference Γ-point phonons with their ground state (52 atoms, 30 k-points, spin-polarised): 3.8 h on 16 vCPUs (Intel Xeon).", "r²SCAN+U single point with Berry-phase polarisation, 79 runs (52 atoms, 60 k-points, spin-polarised): 2.1 to 10 min each on 16 vCPUs, summing to 6.5 h.", "HSE06 single point (52 atoms, 8 k-points, spin-polarised): 65 min on 16 vCPUs (Intel Xeon).", "HSE06 DFPT permittivity and Born charges with their ground state (52 atoms, 8 k-points, further k-points of its own for the field's response, spin-polarised): 45 min on 32 vCPUs (Intel Xeon).", "Together these used 206 vCPU-hours."]}}